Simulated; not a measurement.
{"formula": "SiC", "space_group": "P6_3mc", "property": "point defect", "of": {"defect": "interstitial Mg"}, "method": {"name": "HSE06 supercell at one k-point, with the atoms relaxed from where r²SCAN left them after a search in PBEsol, and corrected for its size, with r²SCAN's changes of energy in a larger supercell of 184 atoms", "program": "VASP 6.6.1, with our DFT code for the band gap and the permittivities, and pydefect 0.10.1 for the correction", "known_error": "This sort of defect wasn't checked systematically, but donors' levels deeper than 0.1 eV were 0.3 eV from measured ones on average, and anion vacancies' 0.5 eV; those tests had no larger supercell and no relaxation in the hybrid. This method failed a later check on impurities of many sorts, though it would have passed without the cases in Ge. It missed 11 of 52 measured levels, and we allowed at most a fifth. With each missed one put at a band edge, it was off by 17% of the gap on average, and a guess of mid-gap by 24%. That leaves out 54 more, which it hadn't settled or hadn't been run for. Of the 33 in hosts other than Ge it missed 2, and was off by 9%, against that guess's 24%."}, "notes": ["Charges from +2 to 0 were calculated, in a supercell of 96 atoms whose images lie 10.1 Å apart. There, at one mean-value k-point, away from Γ, VASP relaxed 14 defect structures with PBEsol, and then, with r²SCAN, the best at each charge that the defect held. A relaxation stops, often at its first step in the second functional, once it is predicted to gain under 4 meV more in the first or 8 meV in the second, and that gain is counted. One that runs out of steps may have up to 50 meV left. The size correction (after Kumagai and Oba) uses a static permittivity of 9.8 to 10.4 by axis.", "Only its likeliest places were calculated, so a lower one may have been missed. Only the nearest neighbours are listed, so longer bonds may be left out.", "The remaining notes are on the crystal's structure and ground state.", "A crystal with this formula and space group has been made, but this one began from another, predicted structure, and needn't have the same arrangement of atoms.", "The gap in r²SCAN is typically 20 to 30% too narrow, by our tests."], "caution": "Some of these results are doubtful; see the notes after them.", "structure": {"cell": {"a": 3.078, "c": 10.076}, "sites": [["Si", "2a", 0, 0, 0], ["Si", "2b", "1/3", "2/3", 0.2501], ["C", "2a", 0, 0, 0.1874], ["C", "2b", "1/3", "2/3", 0.4381]], "relaxed_in": "r²SCAN", "starting_structure": "a calculated one from the Alexandria database"}, "values": {"host_band_gap_eV": 3.14, "stable_charges": [2, 1, 0], "further_charges_may_be_stable": true, "transition_levels": [{"charges": "+2/+1", "above_valence_band_eV": 2.95, "below_conduction_band_eV": 0.19, "kind": "shallow donor"}, {"charges": "+1/0", "above_valence_band_eV": 3.09, "below_conduction_band_eV": 0.05, "kind": "shallow donor"}]}, "ground_state": {"method": "r²SCAN", "program": "our DFT code", "energy_above_hull_meV_per_atom": 0, "magnetic_order": "none"}, "notes_on_the_results": {"notes": ["VASP then relaxed the perfect cell and two of the defect's structures in HSE06, on the same lattice. The perfect cell's atoms hardly moved. The valence-band top is the perfect cell's highest level, moved by r²SCAN's step from its k-point to the true top, and the gap of 3.1 eV is HSE06's by our DFT code.", "With r²SCAN, VASP also relaxed the states that are stable or nearly so in a larger supercell, of 184 atoms whose images lie 13.0 Å apart, and corrected them likewise. That changed their energies by −0.06 eV at +2. HSE06 wasn't run in that cell, and its energies at those charges are given the same changes.", "As the Fermi level rises through the gap, the defect's charge goes from +2 to +1, then 0. (+2/+1) is shallow: no deeper state of its electron was found, and a hydrogen-like model with a calculated band mass of 0.35 free-electron masses binds it by roughly 0.19 eV. (+1/0) is shallow: no deeper state of its electron was found, and a hydrogen-like model with a calculated band mass of 0.35 free-electron masses binds it by roughly 0.049 eV. No negative state was found to be stable in the gap.", "Counting from the valence-band top, the study from r²SCAN's energies, in the same gap, has (+2/+1) shallow, about 0.19 eV from the conduction-band bottom by a hydrogen-like model; (+1/0) shallow, about 0.049 eV from the conduction-band bottom by a hydrogen-like model.", "At a charge of +2, it has 6 C at 2.03 to 2.37 Å and 6 Si at 2.23 to 2.47 Å.", "In HSE06 some of the charge is in a band at a charge of +1, so that state is left out.", "The defect's own relaxation in HSE06 gained 0.00 eV at +2.", "No run was made at a negative charge, since the search stops where PBEsol shows no level of the defect's own for more electrons, so such a state isn't ruled out.", "These further numbers aren't settled. A state at a charge of +1 isn't counted, since some of the charge is in a band. If it is counted, then by HSE06's own states, at +2 and +1, (+2/+1) lies 0.32 eV below the conduction-band bottom. The energy of so spread an electron depends on the cell. At its one k-point, the perfect crystal's lowest empty level lies 0.43 eV above the conduction-band bottom, and the electron gains up to 0.13 eV by exchange with itself.", "A shallow level's depth isn't the hybrid's own, since the model takes its mass and permittivity from the study in r²SCAN. HSE06 often makes so wide a gap too narrow, by a few tenths of an eV or, in the widest, by over 2 eV, so levels may lie further from one edge or both than is given, and one just inside the true gap may be missed.", "The functionals r²SCAN and HSE06 agree that this defect can turn positive (a donor level), and that it is stable at a charge of +2, +1 and 0. A level counts here however deep it is, and needn't dope the crystal. Further charges may be stable in each. Of the levels that can be compared, (+2/+1) differs most: r²SCAN and HSE06 make it shallow by the same hydrogen-like model, and differ by under 1% of the gap. These results aren't independent: the hybrid starts from r²SCAN's structures and spins and tries no other charge, and r²SCAN takes HSE06's band edges. The defect wasn't calculated in DD-RSH-CAM.", "Across a series of dopants between the atoms in this crystal, r²SCAN, HSE06 and DD-RSH-CAM mostly agree on the trend of the levels that all three give as values. Among 19 dopants, 210 pairs of those levels have the same charges and lie at least 5% of the gap apart in some functional, and all three put 181 of these pairs in the same order. That leaves out any level that one of them doesn't settle, on which they may agree less. On whether a dopant can turn positive, negative, both or neither anywhere in the gap, they agree for 19 of the 19 whose stable charges all three give."]}, "run_times": {"this_property": ["Our DFT code, r²SCAN single point (8 atoms, 192 k-points): 10 s on 4 vCPUs (Intel Xeon).", "Our DFT code, HSE06 single point with band energies (8 atoms, 192 k-points, bands at 2 k-points): 10 s on 16 vCPUs (Intel Xeon).", "Our DFT code, r²SCAN single point with band energies (8 atoms, 300 k-points, bands at 4 k-points): 7 s on 4 vCPUs (Intel Xeon).", "Our DFT code, r²SCAN DFPT Γ-point phonons, permittivity and Born charges with their ground state (8 atoms, 192 k-points, further k-points of its own for the field's response): 13 s on 16 vCPUs (Intel Xeon).", "pydefect, finite-size charge corrections, 12 runs: 1 to 3 s each on 4 vCPUs (AMD EPYC), summing to 20 s.", "Its runs, timed or not, include those on the perfect crystal, and the semilocal search for the defect's structures."]}}